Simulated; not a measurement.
{"formula": "Rb3KCu2Sb2", "space_group": "Pm", "property": "spin–orbit splittings at the band edges", "method": {"name": "r²SCAN with spin–orbit coupling", "program": "dft", "known_error": "In our tests on 11 semiconductors with no atom heavier than tellurium, r²SCAN's split-off energies were typically 5% under the measured ones (in Carrier and Wei, arXiv:cond-mat/0403409), while its gaps are usually too narrow, and its spin splittings have had only one test against measurement (Sakano et al., arXiv:1205.3005)."}, "notes": ["The bands, and so the gap, were made self-consistent with spin–orbit coupling, with no atom moved.", "Coordinates of k are in the reciprocal axes of the conventional cell.", "The remaining notes are on the crystal's structure and ground state.", "The gap in r²SCAN+rVV10 is typically 20 to 30% too narrow, by our tests."], "structure": {"cell": {"a": 6.459, "b": 6.411, "c": 6.972, "beta": 108.09}, "sites": [["Rb", "1a", 0, 0, 0], ["Rb", "1a", 0.3469, 0, 0.6776], ["Rb", "1b", 0.0503, 0.5, 0.3326], ["K", "1b", 0.7116, 0.5, 0.6551], ["Cu", "2c", 0.5239, 0.246, 0.1709], ["Sb", "1a", 0.7591, 0, 0.4209], ["Sb", "1b", 0.3034, 0.5, 0.9189]], "relaxed_in": "r²SCAN+rVV10", "starting_structure": "a calculated one from the Open Quantum Materials Database"}, "values": {"r²SCAN_gap_without_the_coupling_eV": 1.4, "r²SCAN_gap_with_the_coupling_eV": 1.39, "valence_top_at": "zone-boundary point k = (0.5, 0, −0.5)", "conduction_bottom_at": "Γ", "valence_spin_splitting_meV": 0, "valence_spin_splitting_coefficient_α_eV_Å": "under 0.05", "conduction_spin_splitting_meV": 0, "conduction_spin_splitting_coefficient_α_eV_Å": 0.05}, "ground_state": {"method": "r²SCAN+rVV10", "program": "dft", "energy_above_hull_meV_per_atom": 43, "magnetic_order": "none"}, "notes_on_the_results": {"notes": ["Without the coupling, neither edge is a threefold level that lies clear of the other bands, so no split-off energy is given.", "Spins at the valence edge: the band's two branches lie within 1 meV of each other. Near the zone-boundary point k = (0.5, 0, −0.5) they have no splitting that is linear in k, or one with a coefficient under 0.05 eV Å. The fit gives about 0.030, which is too small to be resolved here.", "Spins at the conduction edge: the band's two branches lie within 1 meV of each other. Near Γ they part by 2αk, with a linear coefficient α of 0.05 eV Å along [0 1 0], under 0.05 roughly along [1 0 0], and next to nothing at right angles to both. The spins circle round the point at right angles to k, in Rashba's pattern. Their component along any one axis makes up at most 77% of their squared length, with each direction of k weighted by its splitting squared. Rashba's pattern makes up 92% of the spins' squared length, with the same weights."]}, "run_times": {"this_property": ["r²SCAN single point, 2 runs (8 atoms): 13 s (36 k-points) and 33 s (150 k-points) on 4 vCPUs (Intel Xeon).", "r²SCAN single point with band energies, 2 runs (8 atoms, 36 k-points): 16 s (bands at 10 k-points) and 46 s (bands at 86 k-points) on 4 vCPUs (Intel Xeon).", "r²SCAN+SOC single point with band energies (8 atoms, 36 k-points, with a search for the band edges over many further k-points): 65 s on 16 vCPUs (Intel Xeon).", "Together these used 25 vCPU-minutes."]}}